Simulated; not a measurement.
{"formula": "BaWO4", "space_group": "I4_1/a", "property": "the elastic constants, and the bulk, shear and Young's moduli, in a hybrid", "method": {"name": "small strains in a hybrid, starting from the crystal as relaxed in r²SCAN0", "program": "dft", "run_in": "r²SCAN0", "as_run": ["The DFT code strained the relaxed crystal in r²SCAN0. Its stresses are corrected for a coarse k-mesh by runs of r²SCAN."], "in_general": "The crystal is strained slightly along each independent direction, in the hybrid that relaxed it and its own magnetic order. Each cell's atoms are relaxed on a coarse k-mesh, and r²SCAN's change of stress on a fine one corrects for that, except in a magnetic or correlated insulator, or where a strain nearly closes r²SCAN's gap. The moduli are Hill's means at 0 K. The DFT code relaxes the crystal and each strained cell's atoms, and gives the stresses. Our own scripts combine them and fit the constants."}, "notes": ["The DFT code strained the relaxed crystal in r²SCAN0. Its stresses are corrected for a coarse k-mesh by runs of r²SCAN."], "structure": {"origin_choice": 2, "cell": {"a": 5.628, "c": 12.608}, "sites": [["Ba", "4a", 0, 0.25, 0.125], ["W", "4b", 0, 0.25, 0.625], ["O", "16f", 0.1247, 0.021, 0.7034]], "relaxed_in": "r²SCAN0", "starting_structure": "a calculated one from the Materials Project"}, "values": {"bulk_modulus_in_GPa": 65, "shear_modulus_in_GPa": 28, "Young's_modulus_in_GPa": 73}, "notes_on_the_results": {"notes": ["Elastic constants in GPa (atoms relaxed under strains of about 1%, x along a and y in the plane of a and b): C₁₁ = 103, C₁₂ = 59.3, C₁₃ = 45.0, C₃₃ = 88.4, C₄₄ = 29.8, C₆₆ = 38.0, C₁₆ = −11.8.", "A polycrystal, by Hill's mean: bulk modulus 65.3 GPa, shear modulus 27.6 GPa, Young's modulus 72.6 GPa, Poisson's ratio 0.31.", "Held at the hybrid's lattice and not its own, and with its atoms relaxed, r²SCAN gives a bulk modulus of 67.1 GPa and a shear modulus of 26.7 GPa."]}, "run_times": {"this_calculation": ["r²SCAN relaxation in a fixed cell for the elastic constants, 5 runs (12 atoms, 5×5×5 k-mesh): from 12 s (5 steps) to 39 s (6 steps) on 16 vCPUs, summing to 2.2 min.", "r²SCAN0 relaxation in a fixed cell for the elastic constants, 4 runs (12 atoms, 16 k-points): from 57 s (3 steps) to 2.0 min (4 steps) on 16 vCPUs (AMD EPYC), summing to 6.0 min.", "r²SCAN single point for the elastic constants, 8 runs (12 atoms): from 3 s (16 k-points) to 18 s (5×5×5 k-mesh) on 4 vCPUs, summing to 62 s.", "Together these used 2.3 vCPU-hours."]}}